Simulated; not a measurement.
{"formula": "TbH2Br", "space_group": "R-3m", "property": "phonon spectrum", "method": {"name": "harmonic phonons by finite displacements in r²SCAN+rVV10", "program": "Our DFT code for the forces and phonopy 4.13 for the interpolation, with our own scripts for the force constants and sums", "known_error": "In our tests of r²SCAN on insulators without moments, the highest optical frequency at Γ, without any longitudinal shift, was typically 1.3% from the measured one (91 crystals) and the entropy at 298 K 1.2% (62), with nine in ten within about 6 and 4%, but one soft polar mode was 30% too low."}, "notes": ["The force constants are from frozen waves at 8 distinct wavevectors, on a superlattice that is at least 15 Å across.", "The LO–TO splitting is from Born charges and ε∞ found by perturbation theory in our DFT code with r²SCAN.", "The optical frequencies at Γ are without the shift of the longitudinal modes.", "The sums over the modes are given whether or not the crystal survives to each temperature, and leave out anharmonicity and thermal expansion.", "The sums also lack the part of the 4f electrons that are held in the core.", "An instability between the calculated wavevectors could be missed, as could a weak one to a uniform strain.", "The Debye temperature is that of a Debye spectrum with the same mean frequency, and can lie far from the usual one, which rests on the sound waves.", "The dispersion's lines are in the reciprocal axes of the conventional cell, and run from Γ up to the wave that doubles the primitive cell. A point with * is interpolated, which is least sure for the lowest branches, and can make a real mode imaginary. At ζ = 0 the longitudinal modes have their shift for that direction.", "Wavevectors q are in the reciprocal axes of the conventional cell.", "Our tests of these vibrations against measurement had no crystal with a partly filled 4f shell in the core.", "The remaining notes are on the crystal's structure and ground state.", "Tb is calculated as trivalent, with its 4f electrons held in the core, so their moment and levels are left out. Its PAW file is pslibrary's, regenerated with an added f projector that was set by agreement with VASP.", "The gap in r²SCAN+rVV10 is typically 20 to 30% too narrow, by our tests."], "structure": {"cell": {"a": 3.755, "c": 30.834}, "sites": [["Tb", "6c", 0, 0, 0.1146], ["H", "6c", 0, 0, 0.1867], ["H", "6c", 0, 0, 0.4544], ["Br", "6c", 0, 0, 0.2816]], "relaxed_in": "r²SCAN+rVV10", "starting_structure": "a calculated one from the Materials Project"}, "values": {"has_imaginary_modes": false, "highest_frequency_cm-1": 1342, "optical_frequencies_at_gamma_cm-1": [46, 46, 98, 119, 119, 125, 125, 184, 207, 660, 674, 674, 782, 829, 829, 1199, 1211, 1256, 1256, 1265, 1265], "highest_longitudinal_frequency_at_gamma_cm-1": 1342, "frequencies_at_zone_boundary_cm-1": {"q = (0, 0, 3/2)": [14, 14, 29, 43, 43, 91, 121, 121, 123, 123, 197, 204, 668, 674, 674, 782, 829, 829, 1199, 1256, 1256, 1265, 1265, 1271], "q = (0, 1/2, 1)": [88, 92, 95, 105, 124, 125, 131, 136, 150, 162, 183, 184, 583, 679, 722, 892, 917, 973, 1124, 1173, 1236, 1253, 1318, 1327], "q = (1/2, 0, 1/2)": [90, 93, 94, 103, 123, 126, 134, 134, 150, 159, 182, 185, 584, 679, 722, 892, 917, 973, 1125, 1173, 1236, 1253, 1319, 1326]}, "dispersion_cm-1": {"(ζ, 0, 0)": {"ζ = 0": [0, 0, 0, 46, 46, 98, 119, 125, 125, 129, 184, 207, 660, 674, 782, 829, 829, 862, 1199, 1211, 1256, 1256, 1265, 1342], "ζ = 3/8*": [76, 85, 88, 99, 124, 126, 128, 130, 149, 167, 178, 179, 598, 695, 713, 888, 906, 967, 1112, 1178, 1240, 1255, 1321, 1331], "ζ = 3/4": [51, 67, 71, 91, 103, 109, 123, 125, 145, 158, 179, 183, 631, 696, 726, 868, 876, 944, 1120, 1185, 1247, 1260, 1320, 1334], "ζ = 9/8*": [29, 36, 55, 59, 72, 91, 120, 125, 132, 138, 188, 197, 654, 681, 747, 834, 843, 884, 1171, 1194, 1253, 1264, 1300, 1320], "ζ = 3/2": [88, 92, 95, 105, 124, 125, 131, 136, 150, 162, 183, 184, 583, 679, 722, 892, 917, 973, 1124, 1173, 1236, 1253, 1318, 1327]}, "(ζ, ζ, 0)": {"ζ = 0": [0, 0, 0, 46, 46, 98, 119, 125, 125, 129, 184, 207, 660, 674, 782, 829, 829, 862, 1199, 1211, 1256, 1256, 1265, 1342], "ζ = 1/6*": [56, 77, 84, 93, 113, 113, 127, 129, 147, 163, 173, 180, 581, 716, 753, 823, 904, 963, 1111, 1183, 1249, 1261, 1320, 1331], "ζ = 1/4": [82, 98, 100, 110, 125, 128, 139, 141, 147, 159, 171, 173, 491, 678, 810, 819, 899, 992, 1119, 1172, 1248, 1256, 1318, 1319], "ζ = 1/3*": [96, 97, 103, 122, 130, 130, 147, 148, 149, 151, 167, 167, 435, 664, 836, 836, 855, 1001, 1149, 1149, 1251, 1251, 1315, 1315], "ζ = 1/2": [88, 92, 95, 105, 124, 125, 131, 136, 150, 162, 183, 184, 583, 679, 722, 892, 917, 973, 1124, 1173, 1236, 1253, 1318, 1327]}, "(0, 0, ζ)": {"ζ = 0": [0, 0, 0, 46, 46, 98, 119, 119, 125, 125, 194, 207, 668, 674, 674, 782, 829, 829, 1199, 1256, 1256, 1265, 1265, 1272], "ζ = 3/8*": [5, 5, 11, 46, 46, 97, 119, 119, 124, 124, 194, 207, 668, 674, 674, 782, 829, 829, 1199, 1256, 1256, 1265, 1265, 1272], "ζ = 3/4*": [9, 9, 20, 45, 45, 95, 120, 120, 124, 124, 195, 206, 668, 674, 674, 782, 829, 829, 1199, 1256, 1256, 1265, 1265, 1272], "ζ = 9/8*": [13, 13, 27, 44, 44, 92, 121, 121, 123, 123, 197, 205, 668, 674, 674, 782, 829, 829, 1199, 1256, 1256, 1265, 1265, 1271], "ζ = 3/2": [14, 14, 29, 43, 43, 91, 121, 121, 123, 123, 197, 204, 668, 674, 674, 782, 829, 829, 1199, 1256, 1256, 1265, 1265, 1271]}}, "density_of_states": {"bin_width_cm-1": 100, "percent_of_modes": [15, 34, 0, 0, 1, 2, 4, 5, 7, 6, 0, 8, 9, 8]}, "mean_frequency_cm-1": 569, "mean_frequency_by_element_cm-1": {"Tb": 125, "H": 1012, "Br": 126}, "debye_temperature_of_the_mean_frequency_K": 1091, "widest_gap_cm-1": 228, "branch_groups": [{"branches": 12, "range_cm-1": [0, 207], "kinetic_energy_percent": {"Br": 50, "Tb": 50}}, {"branches": 6, "range_cm-1": [435, 1001], "kinetic_energy_percent": {"H": 100}}, {"branches": 6, "range_cm-1": [1107, 1342], "kinetic_energy_percent": {"H": 100}}], "zero_point_energy_meV_per_atom": 105.8, "vibrational_free_energy_meV_per_atom": {"50 K": 105, "100 K": 103, "200 K": 91, "298 K": 72, "600 K": -13, "1000 K": -175}, "vibrational_entropy_J_per_K_mol_atoms": {"50 K": 2.5, "100 K": 7.7, "200 K": 15.3, "298 K": 20.8, "600 K": 33.0, "1000 K": 44.1}, "isochoric_heat_capacity_J_per_K_mol_atoms": {"50 K": 5.1, "100 K": 9.6, "200 K": 12.5, "298 K": 14.8, "600 K": 20.2, "1000 K": 22.8}, "isochoric_specific_heat_at_298_K_J_per_g_K": 0.247, "mean_on_site_force_constant_N_per_m": {"Tb": 190, "H": 65, "Br": 83}, "rms_displacement_along_one_axis_at_298_K_Å": {"Tb": 0.08, "H": 0.151, "Br": 0.098}, "rms_displacement_along_one_axis_at_0_K_Å": {"Tb": 0.032, "H": 0.135, "Br": 0.044}, "rms_displacement_by_axis_at_298_K_Å": {"Tb": {"c": 0.092, "perpendicular to c": 0.073}, "H": {"c": 0.167, "perpendicular to c": 0.142}, "Br": {"c": 0.096, "perpendicular to c": 0.099}}}, "ground_state": {"method": "r²SCAN+rVV10", "program": "our DFT code", "energy_above_hull_meV_per_atom": 0, "magnetic_order_without_4f_moments": "none"}, "notes_on_the_results": {"notes": ["The zone's boundary is listed only where a wave doubles the cell. The softest mode there has 68% of its kinetic energy on Tb and 31% on Br, and moves the atoms mostly perpendicular to c."]}, "run_times": {"this_property": ["Our DFT code, r²SCAN+rVV10 single point (8 atoms, 256 k-points): 14 s on 4 vCPUs (AMD EPYC).", "Our DFT code, r²SCAN+rVV10 single point, 56 runs: from 8 s (8 atoms, 256 k-points) to 28 s (32 atoms, 64 k-points) on 16 vCPUs, summing to 16 min.", "Our DFT code, r²SCAN DFPT permittivity and Born charges with their ground state (8 atoms, 144 k-points, 2,496-point k-mesh for the field's response in a reduced basis): 3.2 min on 16 vCPUs (AMD EPYC).", "phonopy, phonon spectrum and thermal properties from given force constants (8 atoms): 2 s on 4 vCPUs (AMD EPYC).", "phonopy, phonon density of states from given force constants (8 atoms): 2 s on 4 vCPUs (AMD EPYC).", "phonopy, phonon dispersion from given force constants (8 atoms): 2 s on 4 vCPUs (AMD EPYC).", "Together these used 5.1 vCPU-hours."]}}